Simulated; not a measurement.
{"formula": "SrMn2As2", "space_group": "P-3m1", "property": "relaxed structure and ground state", "method": {"name": "r²SCAN0", "program": "dft", "in_general": "The crystal is relaxed with density functional theory in a plane-wave PAW code, using r²SCAN0, a hybrid of r²SCAN with a quarter of exact exchange, with spin. DFT starts from a learned potential's guess (PET-MAD or PET-OMat) where that lies near the starting structure, and from the starting structure too where the guess goes far. A few collinear magnetic orders are tried wherever a moment survives, and the relaxation keeps the starting symmetry unless such an order lowers it. All this is at 0 K, for perfectly ordered crystals, without zero-point energy, spin–orbit coupling, a Hubbard U or long-range dispersion forces. Here r²SCAN relaxes each crystal first and searches its magnetic orders. r²SCAN0 then relaxes it again on a coarser k-mesh, and its energy is corrected to the usual mesh by the change that r²SCAN shows between the two. In HSE06, where we tested it, that leaves an error of about 2 meV per atom in an insulator, and up to 20 in a metal. Where both functionals give a crystal no moments and a gap of over 0.15 eV, and r²SCAN shows that the coarser mesh displaces its structure, that is corrected in the same way."}, "structure": {"cell": {"a": 4.352, "c": 7.326}, "sites": [["Sr", "1a", 0, 0, 0], ["Mn", "2d", "1/3", "2/3", 0.378], ["As", "2d", "1/3", "2/3", 0.734]], "relaxed_in": "r²SCAN0", "starting_structure": "a calculated one from the Materials Project", "before_relaxation": {"space_group": "P-3m1", "cell": {"a": 4.076, "c": 7.351}, "sites": [["Sr", "1a", 0, 0, 0], ["Mn", "2d", "1/3", "2/3", 0.3877], ["As", "2d", "1/3", "2/3", 0.718]]}}, "values": {"volume_Å3_per_atom": 24.03, "density_g_per_cm3": 4.8, "formation_energy_eV_per_atom": -1.09, "band_gap_eV": 2.06, "least_direct_gap_eV": 2.73, "magnetic_order": "antiferromagnetic", "net_spin_moment_μB_per_formula_unit": 0.0, "largest_atomic_spin_moment_μB": 4.43}, "notes_on_the_results": {"notes": ["Relaxed SrMn₂As₂: space group P-3m1, 5 atoms in the primitive cell, 24.03 Å³ per atom, 4.80 g/cm³", "Neighbours: Sr has 6 As at 3.18 Å [SrAs₆ octahedron, angles 86 to 94°]. Mn has 4 As (1 at 2.61 and 3 at 2.64 Å) and 3 Mn at 3.08 Å [MnAs₄ tetrahedron]. As has 4 Mn (1 at 2.61 and 3 at 2.64 Å) and 3 Sr at 3.18 Å. The shortest Sr–Mn distance is 3.74 Å.", "Formation energy: −1.090 eV per atom, from fcc Sr (space group Fm-3m, ferromagnetic in the lowest state that our search found in r²SCAN0, unlike the real metal), antiferromagnetic δ-Mn (space group Im-3m, not its usual form) and grey As (space group R-3m).", "Magnetism: antiferromagnetic, with no net moment. Spins are opposed in all of the Mn–Mn pairs at 3.08 Å and in none at 4.35 Å. The spins form alternating (001) layers, 1.8 to 5.5 Å apart. The moments within atomic spheres, whose radii are about 0.4 of each atom's shortest bond and so grow with it, are Mn ±4.43 μB. r²SCAN searched the magnetic orders from ten collinear starts, and its best with opposed spins was then relaxed in r²SCAN0, as were parallel spins. In r²SCAN0 it lies 161 meV per Mn below them. In r²SCAN itself, the best order with opposed spins lies 305 meV per Mn below parallel spins. The parallel state has little or no gap there.", "r²SCAN had relaxed the crystal to 23.22 Å³ per atom.", "Band gap (r²SCAN0): 2.06 eV, indirect, from Γ to M. The least direct gap is 2.73 eV, at Γ. On this structure r²SCAN's gap is 0.55 eV, and its least direct gap is 1.43 eV."]}, "run_times": {"this_calculation": ["The learned potential PET-OMat, first guess at the structure, which DFT may not use (5 atoms): 8 s on 4 vCPUs (Intel Xeon).", "r²SCAN single point, 14 runs (spin-polarised): from 4 s (5 atoms, 75 k-points) to 12 s (5 atoms, 847 k-points) on 4 vCPUs (AMD EPYC), summing to 1.9 min.", "r²SCAN single point, 6 runs (spin-polarised, light settings): from 5 s (10 atoms, 160 k-points) to 13 s (10 atoms, 256 k-points) on 16 vCPUs, summing to 59 s.", "r²SCAN relaxation, 2 runs (5 atoms, spin-polarised): 5 s (375 k-points, 4 steps) and 6 s (405 k-points, 6 steps) on 16 vCPUs (AMD EPYC).", "r²SCAN relaxation (5 atoms, 196 k-points, spin-polarised, 6 steps): 12 s on 4 vCPUs (AMD EPYC).", "r²SCAN0 single point, 3 runs (5 atoms, 75 k-points, spin-polarised): 12 to 30 s each on 16 vCPUs, summing to 59 s.", "r²SCAN0 single point, 2 runs (5 atoms, 75 k-points, spin-polarised): 28 to 33 s each on 16 vCPUs (AMD EPYC).", "r²SCAN0 relaxation, 2 runs (5 atoms, 75 k-points, spin-polarised, 5 steps): 37 to 38 s each on 16 vCPUs (AMD EPYC).", "r²SCAN single point with band energies, 3 runs (5 atoms, 375 k-points, spin-polarised): from 10 s (bands at 11 k-points) to 22 s (bands at 139 k-points) on 4 vCPUs (AMD EPYC), summing to 43 s.", "r²SCAN0 single point with band energies (5 atoms, 75 k-points, bands at 1 k-point, spin-polarised): 19 s on 16 vCPUs (AMD EPYC).", "Together these used 88 vCPU-minutes."]}}